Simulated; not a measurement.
{"step": "Ir(hfac)(CO)2* → Ir(CF3C(O)CC(CF3)O)(CO)2* + H*", "covered_by": "NH*, 9 in the cell, or 5.6 a nm²", "abbreviations": {"hfac": "hexafluoroacetylacetonate, C5HO2F6"}, "face": "Ir(111)", "about": "Part of a network of reactions for the thermal atomic layer deposition of Ir on itself. The slab was cut from the crystal at rev-vdW-DF2's lattice (a = 3.859 Å), and is 11.1 Å thick, with its lowest 67% of atoms held. In rev-vdW-DF2's tests of this slab with Cl, CO and an adatom, a finer k-mesh than the energies' moved an energy of adsorption by up to 0.02 eV (1.0%), a wider cell (where the site was the same) by 0.05 eV (2.3%), and more held layers by 0.06 eV (2.9%), where the percentages are of those energies' mean size.", "method": "Plane-wave PAW DFT in our DFT code. rev-vdW-DF2 made the structures and vibrations, from starts that learned potentials proposed, and r²SCAN+rVV10, optB88-vdW and RPBE are single points on those structures. optB88-vdW is close kin to rev-vdW-DF2, so their agreement shows little. RPBE has no dispersion, so it binds large fragments too weakly, to the slab and to each other. A star marks what is adsorbed. Energies are electronic, with no zero-point energy unless they say so. PET-MAD ran with D3 dispersion. The slab is Ir150, with its lowest 100 atoms held, in a cell of 1.61 nm² by 30 Å, with a dipole correction. Its k-mesh is 2×2 shifted for structures and 3×3 shifted for energies, which are extrapolated from a Gaussian smearing of 0.2 eV. Each energy had a search for lower electronic states. rev-vdW-DF2's also tested for a magnet, and the other methods have spin only where it found one. In a bond or a structure the slab's atoms are marked (s) and the layer's (l), and z is from the slab's highest atom under the layer alone. Atoms count as bonded within 1.22 times the sum of their covalent radii plus 0.1 Å, and hollows of different stacking aren't told apart. Wavenumbers are with the slab held still, so by the reduced mass the stretch of a bond to one of its atoms is too low, by up to about half where that atom is much the lighter. The layer is held still too, so the stretch of a heavy atom's bond to one of its light atoms can be several times too low. The layer's copies are spectators, and whatever the equation names is added to them. Every structure has that same count, which stay whole on the slab but are arranged anew, and its energy is taken against the layer alone, as its own search arranged it, which needn't be the lowest way. What is added can squeeze the spectators into the rest of a small cell, which can cost more than on a wide face at this coverage. Only a metal atom that is added, bare or in a complex, may bond to spectators, and not if one of its ligands is their like. Any other bond to one counts as another species, and so as another step. Whether such a layer would form, or last at a process's temperature, isn't tested here. Each reactant and product is at its lowest found, in a cell of its own with the whole layer. But Ir(hfac)(CO)2* was sought by landing the free molecule, so a lower form may lie behind a barrier. A path may pass through such a form, and the values still count from the given one.", "the_layer_alone_in_rev-vdW-DF2": {"copies_by_their_bonds": {"N to 3 Ir": 9}}, "search": "The learned potential PET-MAD began 18 scans and 40 guesses with the bonds half made, tried tops in 80 further arrangements of the spectators, and refined the lowest. DFT tried 3 of its lowest paths, and a lower one may exist. Moves between sites, of the spectators too, are taken to be faster than the step.", "known_errors": ["Against 15 barriers of small molecules on Ru, Rh, Ir and NiAl, derived from measurements (three are those of functionals that match molecular beams, one of them RPBE), the mean absolute error was 0.41 eV (46% of the mean size) in rev-vdW-DF2, 0.50 (55%) in r²SCAN+rVV10, 0.35 (39%) in optB88-vdW and 0.16 (18%) in RPBE. On average rev-vdW-DF2 put the 7 from the gas 0.56 eV (77%) too low, the 5 splittings on the surface 0.29 eV (31%) too low and the 3 recombinations 0.28 eV (22%) too high. In rev-vdW-DF2, 29 differences between them of over 0.2 eV (0.87 on average) were 58% off, and 86% had the right sign. So rev-vdW-DF2 missed our pass mark (0.2 eV and 25%, with differences under 50% off and 85% right in sign). RPBE met it. Trends between faces are barely tested. No measured case had a halogen, a precursor or a large ligand, or was on Mo or a silicide.", "In all 26 whole reactions that were checked against tabulated enthalpies (of metal halides, carbonyls and RuO₄), all four methods put the way from the gaseous precursor to the film too far uphill, by a mean 1.6 to 1.9 eV a molecule (47% to 57% of the mean size). Their spread doesn't show this error, and how it's shared among the steps is unknown.", "That check is of clean faces. Among spectators only two values were checked, water's binding among O on Ru and CO's barrier to burning among O on Rh (with 0.44 of a layer, against the measured 0.5), and the mean absolute error was 0.18 eV (20% of the mean size) in rev-vdW-DF2, 0.33 (37%) in r²SCAN+rVV10, 0.18 (21%) in optB88-vdW and 0.27 (30%) in RPBE. These are too few for a pass.", "A lower arrangement may exist. A fragment that is no step's reactant has seldom had such a start.", "Of 161 random states and tops on covered faces, a search twice as long from another seed found one lower by over 0.1 eV for 29 (18%), by 1.12 eV at most, and only a higher one for 25. It found one for 1 of the 2 that had none.", "In 14 random cases with no spin in the narrower cells, VASP's r²SCAN+rVV10 gave the saddles' heights over their two ends within 0.008 eV of this program's on average (1.0% of their mean size), and 0.04 eV at worst."], "outcome": "The top is a saddle that was converged on DFT's forces, with a negative curvature along its mode. DFT relaxations from its two sides gave the structures before and after it. Those could stop at 0.05 eV/Å, so either may be a shelf and no true minimum.", "top_above_the_reactants_eV": {"covered": {"r²SCAN+rVV10": 1.76, "optB88-vdW": 2.14, "RPBE": 2.75}, "clean": {"rev-vdW-DF2": 1.06, "r²SCAN+rVV10": 1.05, "optB88-vdW": 1.18, "RPBE": 1.0}}, "top_above_the_free_molecule_eV": {"covered": {"r²SCAN+rVV10": -1.53, "optB88-vdW": -0.7, "RPBE": 2.29, "signs": "differ, but only by RPBE's"}, "clean": {"rev-vdW-DF2": -1.79, "r²SCAN+rVV10": -2.57, "optB88-vdW": -1.66, "RPBE": 0.93}}, "rise_of_the_top_from_the_clean_face_eV": {"r²SCAN+rVV10": 1.04, "optB88-vdW": 0.97, "RPBE": 1.36, "signs": "agree"}, "entrance": "PET-MAD pressed the molecule through the layer onto the slab and lifted it off in several ways, and DFT relaxed only the highest point of the lowest one or two, with the height of its centre held and springs that keep its bonds from stretching far, which can raise it. A point whose layer then moved by over 0.8 Å is passed over, so the easiest way in may be lower. It lay 3.8 Å from the slab, and at -0.87 eV against the free molecule in rev-vdW-DF2. So no clear barrier over the gas was seen, but the potential may hide one further in.", "rates": {"about": "By transition-state theory, at kT/h over the highest in free energy of the top and the two sides, with no tunnelling, diffusion or count of equivalent paths. Where two fragments meet, a constant is per site, and is to be multiplied by both coverages. The adsorbate's atoms vibrate harmonically on a rigid slab, with imaginary modes and those under 50 cm⁻¹ raised to that, which understates the entropy of what is loosely bound. They leave out the layer's own vibrations and the entropy of its arrangements. The products apart have no energy here, so no rise to them is counted.", "°C": [200, 300, 400], "forward": {"rev-vdW-DF2_zero_point_change_to_the_top_eV": -0.19, "rev-vdW-DF2_prefactor_over_the_top_at_300_°C_per_s": "3.6e+12", "log10_rate_constant_per_s": {"rev-vdW-DF2": [-6.4, -3.0, -0.7], "r²SCAN+rVV10": [-4.2, -1.2, 0.9], "optB88-vdW": [-8.3, -4.6, -2.0], "RPBE": [-14.8, -10.0, -6.6], "range": [10.6, 8.8, 7.5], "range_without_RPBE": [4.1, 3.4, 2.9]}}, "from_the_gas": {"about": "Of an ideal gas that is trapped at every collision, and then either leaves or takes this step, on 15 sites a nm². It assumes a free way to where the path begins, which may be a ready hole in the layer, so the real chance may be orders of magnitude lower.", "collisions_per_site_and_s_at_10_Pa": [3800.0, 3400.0, 3200.0], "log10_chance_per_collision_if_the_way_in_is_free": {"rev-vdW-DF2": [0.0, 0.0, -0.1], "r²SCAN+rVV10": [0.0, 0.0, 0.0], "optB88-vdW": [0.0, 0.0, -0.3], "RPBE": [-29.3, -25.3, -22.4], "range": [29.3, 25.3, 22.4], "range_without_RPBE": [0.0, 0.0, 0.3]}}}, "in_rev-vdW-DF2": {"apart": {"Ir(hfac)(CO)2*": "Ir to 3 Ir; C to 1 Ir (×2)"}, "along_the_path": {"before": {"eV_against_the_top_on_the_structures_mesh": -0.3, "parting_C8–H9_Å": 1.12, "bonded": "Ir to 3 Ir; C to 1 Ir (×3)"}, "top": {"eV_against_the_top_on_the_structures_mesh": 0.0, "parting_C8–H9_Å": 1.48, "bonded": "Ir to 3 Ir; C to 1 Ir (×2); C to 2 Ir; H to 1 Ir"}, "after": {"eV_against_the_top_on_the_structures_mesh": -0.54, "parting_C8–H9_Å": 2.73, "bonded": "Ir to 3 Ir; C to 1 Ir (×2); C to 2 Ir; H to 2 Ir"}}, "at_the_top": {"bonds_to_the_slab_Å": {"Ir1–Ir(s)": [2.59, 2.69, 2.73], "C4–Ir(s)": [1.98], "C8–Ir(s)": [2.15, 2.17], "H9–Ir(s)": [1.65], "C10–Ir(s)": [2.17]}, "own_bonds_Å": {"Ir1–C2": 1.85, "C2–O3": 1.16, "Ir1–C4": 2.05, "C4–O5": 1.19, "O6–C7": 1.24, "C7–C8": 1.49, "C8–C10": 1.55, "Ir1–O11": 2.02, "C10–O11": 1.36, "C10–C12": 1.55, "C12–F13": 1.37, "C12–F14": 1.35, "C12–F15": 1.36, "C7–C16": 1.56, "C16–F17": 1.34, "C16–F18": 1.35, "C16–F19": 1.37}, "bader_charge_e": -0.86, "bader_charges_e": {"Ir1": 0.72, "C2": 0.94, "O3": -1.13, "C4": 0.79, "O5": -1.11, "O6": -1.04, "C7": 0.92, "C8": -0.2, "C10": 0.53, "O11": -0.98, "C12": 1.7, "F13": -0.62, "F14": -0.64, "F15": -0.65, "C16": 1.74, "F17": -0.62, "F18": -0.64, "F19": -0.64}, "work_function_eV": {"the_layer_alone": 3.59, "with_it": 4.52}, "wavenumbers_cm-1": "737i 40 50 52 65 69 74 76 82 85 94 110 124 136 148 191 212 235 241 249 257 299 333 391 426 435 459 468 480 490 499 517 518 536 547 566 592 620 661 674 690 733 767 833 935 1018 1027 1059 1070 1085 1118 1165 1205 1518 1762 1952 2003", "to_the_nearest_spectators_Å": ["F14–H(l) 2.33", "F19–H(l) 2.66", "F19–H(l) 2.69"], "structure_Å": "Ir1 0.00 0.00 2.01; C2 -1.14 1.03 3.05; O3 -1.90 1.71 3.60; C4 -1.39 -1.50 1.93; O5 -1.90 -2.19 2.76; O6 1.30 -1.68 3.24; C7 2.42 -1.74 2.72; C8 2.82 -0.84 1.60; H9 4.28 -1.12 1.56; C10 2.77 0.67 1.96; O11 1.62 1.07 2.58; C12 3.88 1.11 2.95; F13 3.74 0.43 4.12; F14 3.78 2.43 3.25; F15 5.16 0.89 2.55; C16 3.39 -2.71 3.46; F17 3.23 -2.60 4.79; F18 4.70 -2.51 3.18; F19 3.10 -4.01 3.13; Ir(s) -1.33 -1.16 -0.02; Ir(s) 1.45 -1.08 -0.03; Ir(s) 0.01 1.25 -0.26; Ir(s) 4.15 -1.12 -0.09; Ir(s) 2.81 1.26 -0.13; H(l) 2.88 4.27 2.13; H(l) 5.42 -4.89 2.17; H(l) 2.80 -6.51 2.20"}}, "run_times": ["a search for a fragment's layers with the learned potential PET-MAD (200 atoms): 5,851 s on 16 vCPUs (AMD EPYC).", "anneals by molecular dynamics, and relaxations with a learned potential, and not DFT (168 atoms): 184 s on one shared H100.", "relaxations with a learned potential, and not DFT (168 atoms): 2 s on one shared H100.", "rev-vdW-DF2 relaxation of a slab in our DFT code, 5 runs (168 atoms): 226 to 295 s each on 16 vCPUs (AMD EPYC, Intel Xeon).", "a run of our DFT code that needed more memory, 3 runs (168 to 187 atoms): 270 to 330 s each on 16 vCPUs (AMD EPYC).", "rev-vdW-DF2 single point on a slab in our DFT code, with a search for lower electronic states, 3 runs (168 to 187 atoms): 961 to 1,650 s each on 32 vCPUs (AMD EPYC, Intel Xeon).", "a search for a fragment's poses with the learned potential PET-MAD (169 atoms): 2,943 s on 16 vCPUs (AMD EPYC).", "a search for a step's saddles with the learned potential PET-MAD, 2 runs (169 to 187 atoms): 837 to 3,229 s each on 16 vCPUs (AMD EPYC, Intel Xeon).", "a search for a fragment's poses among spectators with the learned potential PET-MAD (187 atoms): 1,814 s on 16 vCPUs (AMD EPYC).", "rev-vdW-DF2 search for a saddle and its ends in our DFT code, with the learned potential PET-MAD choosing the steps (187 atoms): 2,912 s on 16 vCPUs (AMD EPYC).", "r²SCAN+rVV10 single point on a slab in our DFT code, with a search for lower electronic states, 2 runs (168 to 187 atoms): 780 to 834 s each on 16 vCPUs (AMD EPYC, Intel Xeon).", "optB88-vdW single point on a slab in our DFT code, with a search for lower electronic states, 2 runs (168 to 187 atoms): 304 to 736 s each on 16 vCPUs (AMD EPYC, Intel Xeon).", "RPBE single point on a slab in our DFT code, with a search for lower electronic states, 2 runs (168 to 187 atoms): 168 to 459 s each on 16 vCPUs (AMD EPYC, Intel Xeon).", "rev-vdW-DF2 single point on a slab in our DFT code, with a search for lower electronic states (168 atoms): 190 s on 16 vCPUs (Intel Xeon).", "rev-vdW-DF2 force constants of an adsorbate by finite differences in our DFT code, 4 runs (187 atoms): 1,682 to 4,175 s each on 16 vCPUs (Intel Xeon)."]}